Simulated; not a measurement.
{"formula": "Sc3MgZn", "space_group": "Cmcm", "property": "Bader charges", "method": {"name": "r²SCAN, with Bader's analysis of the density", "program": "our DFT code", "known_error": "In our tests on over 100 crystals, our DFT code's and VASP's mean charges of an element differed by 0.01 e in the median, and by about 0.3 e at most, in perchlorates, where our DFT code's match a calculation with all the electrons."}, "notes": ["A Bader charge is not an oxidation state: in a salt it's usually smaller, and in an alloy it also counts how the atoms share the space.", "Our own script averages the atoms' charges, and gives any maximum of the density on a bond between two like atoms of a non-metal or metalloid to those atoms.", "Electrons between the atoms, as in an electride, count as an atom's unless the density has a maximum there.", "The remaining notes are on the crystal's structure and ground state.", "r²SCAN can give a metal moments that are too large, or that the real one lacks, and can choose the wrong order."], "caution": "Some of these results are doubtful; see the notes after them.", "values": {"mean_charges_e": {"Sc": null, "Mg": -0.07, "Zn": -2.52}, "mean_basin_volumes_Å3": {"Sc": 16.7, "Mg": 19.1, "Zn": 35.8}, "electrons_outside_the_atoms_per_formula_unit": null}, "structure": {"cell": {"a": 4.828, "b": 18.517, "c": 4.823}, "sites": [["Sc", "4c", 0, 0.0576, 0.25], ["Sc", "4c", 0, 0.2501, 0.25], ["Sc", "4c", 0, 0.4412, 0.25], ["Mg", "4c", 0, 0.8465, 0.25], ["Zn", "4c", 0, 0.6564, 0.25]], "relaxed_in": "r²SCAN", "starting_structure": "a calculated one from the Alexandria database"}, "ground_state": {"method": "r²SCAN", "program": "our DFT code", "energy_above_hull_meV_per_atom": 57, "magnetic_order": "ferromagnetic"}, "notes_on_the_results": {"notes": ["The density has maxima away from the nuclei, whose 0.35 electrons per formula unit belong to no atom.", "Some are so faint that a small change of the density could remove them. Sc has +0.98 e with them and about +0.87 without, so its charge is not settled.", "The basins leave out 3% of the cell, where the density is under 0.001 electrons per bohr³ or belongs to no atom."]}, "run_times": {"this_property": ["Our DFT code, r²SCAN single point with Bader charges (10 atoms, 480 k-points, spin-polarised): 38 s on 16 vCPUs (AMD EPYC)."]}}